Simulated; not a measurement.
{"series": "recombinative desorption, as the strain changes (reaction: H* + H* → H₂(g); crystal: Si₀.₂₅Ge₀.₇₅; face: (001)-2×1; cover of the other sites: none; at neighbouring atoms of two dimers in one row (Si–H and Si–H))", "what_changes": "the strain", "about": "These values are gathered from the members' own records, and the series may have further members that aren't given here. A pair of members is compared in the methods that have both. The methods disagree on it if two put it in opposite orders, each by more than any stated margin, and it's otherwise too close to tell if one is within that margin. Signs are counted likewise. A percentage is null where the mean size is within the margin. Agreement between methods doesn't show that they're right.", "quantities": [{"quantity": "the barrier from the lowest earlier minimum on the surface to the saddle, in eV", "methods_and_checks": ["Plane-wave PAW DFT on slabs in the DFT code, with no zero-point terms. A learned potential proposed the structures, r²SCAN+rVV10 converged them, and any other method is a single point on those. This sort of step missed our check against measurements. Against 6 measured barriers to the desorption of H₂ from Si, Ge and diamond, and of HCl and HBr from Ge, with zero-point terms added and the lowest of our mechanisms for each, r²SCAN+rVV10 was off by 0.33 eV on average (15% of their mean size), and too high in 4. On the same structures the error was 0.34 eV (15%) in HSE06-D3(BJ), 0.43 eV (19%) in rev-vdW-DF2, 0.49 eV (21%) in RPBE. Of 8 differences over 0.3 eV between those cases, r²SCAN+rVV10 had the right sign in 8, and was off by 0.63 eV (39%) on average. Most of the references rest on desorption peaks with an assumed prefactor, and are uncertain by about 15%. The largest misses, on diamond, are each for one mechanism. RPBE has no dispersion term, so can put a state that dispersion binds, as it does a large adsorbed molecule, far too high. The methods' agreement is therefore also counted without it."], "members": [{"member": "that of growth on Si", "note": "Its own record lists a doubt.", "r²SCAN+rVV10": 1.97, "HSE06-D3(BJ)": 1.92, "rev-vdW-DF2": 1.74, "RPBE": 1.76}, {"member": "none", "r²SCAN+rVV10": 2.08, "HSE06-D3(BJ)": 2.02, "rev-vdW-DF2": 1.84, "RPBE": 1.87}], "agreement": {"margin": 0.03, "all methods but RPBE": {"on_each_member's_sign": {"agree": 2, "disagree": 0}, "on_each_pair's_order": {"agree": 1, "disagree": 0}}, "all methods": {"on_each_member's_sign": {"agree": 2, "disagree": 0}, "on_each_pair's_order": {"agree": 1, "disagree": 0}}, "HSE06-D3(BJ) against r²SCAN+rVV10": {"on_each_member's_sign": {"agree": 2, "disagree": 0}, "on_each_pair's_order": {"agree": 1, "disagree": 0}, "mean_difference": -0.055, "mean_absolute_difference_as_percent_of_the_mean_size": 2.7, "mean_absolute_difference_in_changes_between_members_as_percent_of_their_mean_size": 9.1}, "rev-vdW-DF2 against r²SCAN+rVV10": {"on_each_member's_sign": {"agree": 2, "disagree": 0}, "on_each_pair's_order": {"agree": 1, "disagree": 0}, "mean_difference": -0.235, "mean_absolute_difference_as_percent_of_the_mean_size": 11.6, "mean_absolute_difference_in_changes_between_members_as_percent_of_their_mean_size": 9.1}, "RPBE against r²SCAN+rVV10": {"on_each_member's_sign": {"agree": 2, "disagree": 0}, "on_each_pair's_order": {"agree": 1, "disagree": 0}, "mean_difference": -0.21, "mean_absolute_difference_as_percent_of_the_mean_size": 10.4, "mean_absolute_difference_in_changes_between_members_as_percent_of_their_mean_size": 0.0}}}, {"quantity": "the largest rise on the whole way from the reactants to the products, any desorption included, in eV", "methods_and_checks": ["Plane-wave PAW DFT on slabs in the DFT code, with no zero-point terms. A learned potential proposed the structures, r²SCAN+rVV10 converged them, and any other method is a single point on those. This sort of step missed our check against measurements. Against 6 measured barriers to the desorption of H₂ from Si, Ge and diamond, and of HCl and HBr from Ge, with zero-point terms added and the lowest of our mechanisms for each, r²SCAN+rVV10 was off by 0.33 eV on average (15% of their mean size), and too high in 4. On the same structures the error was 0.34 eV (15%) in HSE06-D3(BJ), 0.43 eV (19%) in rev-vdW-DF2, 0.49 eV (21%) in RPBE. Of 8 differences over 0.3 eV between those cases, r²SCAN+rVV10 had the right sign in 8, and was off by 0.63 eV (39%) on average. Most of the references rest on desorption peaks with an assumed prefactor, and are uncertain by about 15%. The largest misses, on diamond, are each for one mechanism. RPBE has no dispersion term, so can put a state that dispersion binds, as it does a large adsorbed molecule, far too high. The methods' agreement is therefore also counted without it."], "members": [{"member": "that of growth on Si", "note": "Its own record lists a doubt.", "r²SCAN+rVV10": 1.97, "HSE06-D3(BJ)": 1.92, "rev-vdW-DF2": 1.74, "RPBE": 1.76}, {"member": "none", "r²SCAN+rVV10": 2.08, "HSE06-D3(BJ)": 2.02, "rev-vdW-DF2": 1.84, "RPBE": 1.87}], "agreement": {"margin": 0.03, "all methods but RPBE": {"on_each_member's_sign": {"agree": 2, "disagree": 0}, "on_each_pair's_order": {"agree": 1, "disagree": 0}}, "all methods": {"on_each_member's_sign": {"agree": 2, "disagree": 0}, "on_each_pair's_order": {"agree": 1, "disagree": 0}}, "HSE06-D3(BJ) against r²SCAN+rVV10": {"on_each_member's_sign": {"agree": 2, "disagree": 0}, "on_each_pair's_order": {"agree": 1, "disagree": 0}, "mean_difference": -0.055, "mean_absolute_difference_as_percent_of_the_mean_size": 2.7, "mean_absolute_difference_in_changes_between_members_as_percent_of_their_mean_size": 9.1}, "rev-vdW-DF2 against r²SCAN+rVV10": {"on_each_member's_sign": {"agree": 2, "disagree": 0}, "on_each_pair's_order": {"agree": 1, "disagree": 0}, "mean_difference": -0.235, "mean_absolute_difference_as_percent_of_the_mean_size": 11.6, "mean_absolute_difference_in_changes_between_members_as_percent_of_their_mean_size": 9.1}, "RPBE against r²SCAN+rVV10": {"on_each_member's_sign": {"agree": 2, "disagree": 0}, "on_each_pair's_order": {"agree": 1, "disagree": 0}, "mean_difference": -0.21, "mean_absolute_difference_as_percent_of_the_mean_size": 10.4, "mean_absolute_difference_in_changes_between_members_as_percent_of_their_mean_size": 0.0}}}, {"quantity": "the reaction energy, in eV", "methods_and_checks": ["Plane-wave PAW DFT on slabs in the DFT code, with no zero-point terms. A learned potential proposed the structures, r²SCAN+rVV10 converged them, and any other method is a single point on those. This sort of step missed our check against measurements. Against 6 measured barriers to the desorption of H₂ from Si, Ge and diamond, and of HCl and HBr from Ge, with zero-point terms added and the lowest of our mechanisms for each, r²SCAN+rVV10 was off by 0.33 eV on average (15% of their mean size), and too high in 4. On the same structures the error was 0.34 eV (15%) in HSE06-D3(BJ), 0.43 eV (19%) in rev-vdW-DF2, 0.49 eV (21%) in RPBE. Of 8 differences over 0.3 eV between those cases, r²SCAN+rVV10 had the right sign in 8, and was off by 0.63 eV (39%) on average. Most of the references rest on desorption peaks with an assumed prefactor, and are uncertain by about 15%. The largest misses, on diamond, are each for one mechanism. RPBE has no dispersion term, so can put a state that dispersion binds, as it does a large adsorbed molecule, far too high. The methods' agreement is therefore also counted without it."], "members": [{"member": "that of growth on Si", "note": "Its own record lists a doubt.", "r²SCAN+rVV10": 1.76, "HSE06-D3(BJ)": 1.67, "rev-vdW-DF2": 1.46, "RPBE": 1.3}, {"member": "none", "r²SCAN+rVV10": 1.81, "HSE06-D3(BJ)": 1.72, "rev-vdW-DF2": 1.51, "RPBE": 1.36}], "agreement": {"margin": 0.03, "all methods but RPBE": {"on_each_member's_sign": {"agree": 2, "disagree": 0}, "on_each_pair's_order": {"agree": 1, "disagree": 0}}, "all methods": {"on_each_member's_sign": {"agree": 2, "disagree": 0}, "on_each_pair's_order": {"agree": 1, "disagree": 0}}, "HSE06-D3(BJ) against r²SCAN+rVV10": {"on_each_member's_sign": {"agree": 2, "disagree": 0}, "on_each_pair's_order": {"agree": 1, "disagree": 0}, "mean_difference": -0.09, "mean_absolute_difference_as_percent_of_the_mean_size": 5.0, "mean_absolute_difference_in_changes_between_members_as_percent_of_their_mean_size": 0.0}, "rev-vdW-DF2 against r²SCAN+rVV10": {"on_each_member's_sign": {"agree": 2, "disagree": 0}, "on_each_pair's_order": {"agree": 1, "disagree": 0}, "mean_difference": -0.3, "mean_absolute_difference_as_percent_of_the_mean_size": 16.8, "mean_absolute_difference_in_changes_between_members_as_percent_of_their_mean_size": 0.0}, "RPBE against r²SCAN+rVV10": {"on_each_member's_sign": {"agree": 2, "disagree": 0}, "on_each_pair's_order": {"agree": 1, "disagree": 0}, "mean_difference": -0.455, "mean_absolute_difference_as_percent_of_the_mean_size": 25.5, "mean_absolute_difference_in_changes_between_members_as_percent_of_their_mean_size": 20.0}}}]}